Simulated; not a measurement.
{"formula": "MnCuGa2", "space_group": "P4/mmm", "property": "relaxed structure and formation energy", "method": {"name": "r²SCAN", "program": "dft", "known_error": "On magnetic metals in our tests, it missed measured formation enthalpies by 0.08 eV per atom and volumes by 2% on average. Its competing phases and elements may have used any of our builds. Put on one zero, their energies agreed within 0.13 meV per atom in nine of ten, but about one magnetic run in fifty ended in another state."}, "notes": ["A learned potential took the relaxation's first steps, and DFT finished it. No distortion of lower symmetry was looked for, except any that an order of spins or orbitals brings, so the crystal may be unstable against one.", "The hull is built from a list of measured and predicted phases of these elements, in the same method. Most of those were relaxed by a learned potential and then loosely by DFT, which in a few left the potential's cell as it was.", "In our tests the cohesive energies of 22 transition metals missed by 0.4 eV per atom on average, and a compound carries its elements' errors in proportion.", "The states at the Fermi level are averaged over about 0.1 eV.", "The formation energy is relative to antiferromagnetic δ-Mn (lower in r²SCAN than its usual form), fcc Cu and α-Ga.", "Our list of phases has no other structure of this formula, so none was compared.", "r²SCAN can give a metal moments that are too large, or that the real one lacks, and can choose the wrong order."], "values": {"formation_energy_eV_per_atom": -0.144, "energy_above_hull_meV_per_atom": 32, "cohesive_energy_eV_per_atom": 3.34, "band_gap_eV": 0.0, "states_at_fermi_level_per_eV_per_atom": 0.33, "unenhanced_sommerfeld_coefficient_mJ_per_K2_per_mol_of_atoms": 0.79, "density_g_per_cm3": 7.91, "volume_Å3_per_atom": 13.54, "magnetic_order": "ferromagnetic", "kind_of_order_is_decided_in_this_method": true, "net_moment_μB_per_formula_unit": 3.09, "dimensions_of_bonding": 3, "is_polar": false, "nearest_neighbours_Å": {"Cu–Ga": 2.65, "Mn–Ga": 2.65}, "neighbours": {"Mn": "8 Ga at 2.65 Å and 4 Cu at 2.73 Å [cuboctahedron]", "Cu": "8 Ga at 2.65 Å and 4 Mn at 2.73 Å [cuboctahedron]", "Ga": "4 Mn at 2.65 Å, 4 Cu at 2.65 Å and 4 Ga at 2.73 Å [cuboctahedron]"}, "shortest_distances_of_other_pairs_Å": {"Mn–Mn": 3.64, "Cu–Cu": 3.64}, "lowest_mixture_of_other_formulas": [{"formula": "CuGa", "space_group": "C2/m", "share_of_atoms": 0.5, "formation_energy_eV_per_atom": -0.116, "structure_is_from": "our own calculations"}, {"formula": "MnGa", "space_group": "P4/mmm", "share_of_atoms": 0.5, "formation_energy_eV_per_atom": -0.236, "structure_is_from": "the Materials Project"}], "energy_above_that_mixture_meV_per_atom": 32}, "structure": {"cell": {"a": 3.856, "c": 3.642}, "sites": [["Mn", "1a", 0, 0, 0], ["Cu", "1c", 0.5, 0.5, 0], ["Ga", "2e", 0, 0.5, 0.5]], "relaxed_in": "r²SCAN", "before_relaxation": {"source": "a calculated one from the Alexandria database", "space_group": "P4/mmm", "cell": {"a": 3.884, "c": 3.608}, "sites": [["Mn", "1a", 0, 0, 0], ["Cu", "1c", 0.5, 0.5, 0], ["Ga", "2e", 0, 0.5, 0.5]]}}, "run_times": {"relaxation_and_ground_state": ["The learned potential PET-OMat, first guess at the structure, which DFT may not use (4 atoms): 9 s on 4 vCPUs (AMD EPYC).", "r²SCAN single point, 12 runs (spin-polarised): from 6 s (8 atoms, 75 k-points) to 16 s (8 atoms, 300 k-points, light settings) on 4 vCPUs (AMD EPYC), summing to 2.0 min.", "r²SCAN single point, 3 runs (spin-polarised): from 16 s (8 atoms, 2,304 k-points) to 55 s (16 atoms, 1,152 k-points) on 16 vCPUs, summing to 89 s.", "r²SCAN relaxation (4 atoms, 686 k-points, spin-polarised, 7 steps): 16 s on 4 vCPUs (AMD EPYC).", "r²SCAN relaxation, 7 runs (spin-polarised): from 11 s (8 atoms, 7×7×7 k-mesh, 5 steps) to 1.8 min (16 atoms, 1,152 k-points, 8 steps) on 16 vCPUs, summing to 3.9 min.", "r²SCAN single point with band energies (4 atoms, 4,608 k-points, bands at 354 k-points, spin-polarised): 13 s on 16 vCPUs (AMD EPYC).", "Together these used 99 vCPU-minutes."]}}